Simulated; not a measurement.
{"material": "amorphous Zr₅₃La₄₇ oxynitride with 30% N", "family": "amorphous high-κ oxides", "design": {"base": "La", "second": "Zr", "second_percent": 53, "third": null, "third_percent": 0, "fourth": null, "fourth_percent": 0, "nitrogen": 30}, "nominal_atomic_percent": {"La": 18.54, "N": 18.16, "O": 42.38, "Zr": 20.91}, "method": "The learned potential PET-MAD-S 1.6 cooled 6 melts of about 99 atoms (starting temperature 3700 to 4300 K) at 82 to 94 K/ps, with its pressure corrected to DFT's, to 45% of their starting temperature, and then to 300 K in a few ps. r²SCAN+rVV10 then relaxed each glass's atoms and volume at 0 K. Springs kept the hot anions from pairing. So fast a quench leaves more disorder than a real glass has, and the composition may really crystallise or unmix. VASP then calculated the cells in r²SCAN+rVV10 at one k-point, without spin. A cell counts as relaxed if no force is over 0.15 eV/Å. A learned potential proposes how the ions follow a strain or a field, and directions in which it slides are pinned. That can leave one cell's modulus a fifth too high. The moduli are Voigt's averages, an upper bound. Neighbours are counted within 1.32 times the cation's usual distance to its three nearest anions, and their means are over the cations. The mean bond length averages each kind of bond's median. The formation energy is from the elements' crystals and molecules, whose runs had their own cutoff and k-meshes, with no correction. The electrons' responses are plain r²SCAN's. The spectrum is of independent electrons on a finer mesh, with the empty bands raised by HSE06's shift. Tauc's line is fitted where α is 30,000 to 200,000 per cm, and no gap is given where it ends well below the cells' lowest transitions. The index is at 633 nm, from ε∞ in a finite field, with that spectrum's dispersion.", "check_against_measurements": {"summary": "Against measurements on dense films and bulk glasses of oxides and oxynitrides, this method's mean error, and its root-mean-square error in a change, were: density 1% low and 5% (45 cases); Young's modulus 18% low and 21% (29 cases); index 1% high and 3% (34 cases); dielectric constant κ 3% low and 37% (76 cases); Tauc gap 13% low and 23% (31 cases, and 1 with no value). Over amorphous materials of all sorts, they were 1% high and 2% for 50 bond lengths, and 1% high and 13% for 53 coordination numbers. No formation energy or thermal conductivity was compared.", "properties": {"density": {"bar": "met", "least_change_taken_as_resolved": "12%"}, "Young's modulus": {"bar": "missed, with an error in a change of 21% (23% among films), against a bar of 11% and 64% for predicting no change", "least_change_taken_as_resolved": "26%"}, "refractive index": {"bar": "missed, with an error in a change of 4.1% among films, against a bar of 3.5% and 19% for predicting no change", "least_change_taken_as_resolved": "7%"}, "dielectric constant κ": {"bar": "missed, with an error in a change of 37% (45% among films), against a bar of 15% and 90% for predicting no change", "least_change_taken_as_resolved": "57%"}, "Tauc gap": {"bar": "missed, with an error in a change of 23%, against a bar of 9% and 39% for predicting no change", "least_change_taken_as_resolved": "26%"}, "mean bond length": {"bar": "missed, with an error in a change of 2.7% among films, against a bar of 2% and 22% for predicting no change", "least_change_taken_as_resolved": "4%"}, "mean coordination number": {"bar": "missed, with an error in a change of 13% (15% among films), against a bar of 10% and 69% for predicting no change", "least_change_taken_as_resolved": "17%"}}}, "known_limit": "In the comparison with measurements, five of nine films with much La or Zr had a calculated κ of 1.6 to 1.8 times the measured one, though two of LaLuO₃ had a third too little. So a rise in κ that comes from adding either may not be real.", "density_g_per_cm3": {"mean": 5.807, "standard_error": 0.027, "cells": 6}, "youngs_modulus_gpa": {"mean": 97.863, "standard_error": 4.091, "cells": 5}, "refractive_index": {"mean": 2.332, "standard_error": 0.005, "cells": 4}, "static_dielectric_constant": {"mean": 26.436, "standard_error": 0.354, "cells": 4}, "tauc_gap_ev": {"mean": 3.332, "standard_error": 0.148, "cells": 4}, "mean_coordination": {"mean": 6.017, "standard_error": 0.055, "cells": 6}, "mean_bond_length_angstrom": {"mean": 2.315, "standard_error": 0.007, "cells": 6}, "formation_energy_ev_per_atom": {"mean": -3.04, "standard_error": 0.007, "cells": 6}, "reuss_lower_bound_on_youngs_modulus_gpa": 82.65, "neighbours": {"La": {"N": {"number": 1.455, "median_distance_angstrom": 2.582}, "O": {"number": 5.118, "median_distance_angstrom": 2.477}}, "N": {"La": {"number": 1.481, "median_distance_angstrom": 2.582}, "Zr": {"number": 2.611, "median_distance_angstrom": 2.123}}, "O": {"La": {"number": 2.225, "median_distance_angstrom": 2.477}, "Zr": {"number": 1.617, "median_distance_angstrom": 2.119}}, "Zr": {"N": {"number": 2.256, "median_distance_angstrom": 2.123}, "O": {"number": 3.272, "median_distance_angstrom": 2.119}}}, "spectrum": {"note": "Near and below the gap it includes the defect states that so fast a quench leaves.", "photon_energy_ev": [2.3, 2.8, 3.3, 3.8, 4.3, 4.8, 5.3, 5.8, 6.3], "epsilon_2": [0.0, 0.0, 0.035, 0.449, 1.477, 2.728, 3.737, 4.653, 5.163]}, "notes_on_the_results": {"remarks": ["Cell 5 gave no elastic constants. They came out unstable, which this method's noise can cause.", "HSE06's highest filled and lowest empty levels at Γ, which may be a defect's, lie 3.59, 3.55, 3.41, 3.01 eV apart in the cells. It puts the six levels on each side of the gap 0.83 eV further apart, on average, than r²SCAN does.", "Tauc's line is fitted to the cells' mean r²SCAN spectrum of independent electrons, raised by that much, where α is 30,000 to 200,000 cm⁻¹. α first reaches 10,000 cm⁻¹ at 3.55 eV and 100,000 cm⁻¹ at 4.25 eV.", "The cells' own indices are 2.335, 2.331, 2.318, 2.344, and those cells' mean density is 5.824 g/cm³."]}, "run_times": ["melt and quench on the learned potential PET-MAD-S 1.6 (with VASP's single points, to correct its pressure), 6 runs (99 to 101 atoms): 7,338 to 7,930 s each on 4 vCPUs (AMD EPYC).", "r²SCAN+rVV10 relaxation in VASP, 6 runs (99 to 101 atoms): 747 to 2,180 s each on 16 vCPUs (AMD EPYC).", "r²SCAN response to a field in VASP, 4 runs (99 to 101 atoms): 4,077 to 5,957 s each on 16 vCPUs (AMD EPYC).", "r²SCAN+rVV10 force constants in VASP, 4 runs (99 to 101 atoms): 901 to 1,752 s each on 16 vCPUs (AMD EPYC, Intel Xeon).", "r²SCAN+rVV10 elastic constants in VASP, 5 runs (99 to 101 atoms): 1,180 to 4,144 s each on 16 vCPUs (AMD EPYC, Intel Xeon).", "HSE06 levels in VASP, 4 runs (99 to 101 atoms): 408 to 578 s each on 16 vCPUs (AMD EPYC).", "r²SCAN optical spectrum in VASP, 4 runs (99 to 101 atoms): 1,108 to 1,855 s each on 16 vCPUs (AMD EPYC, Intel Xeon).", "r²SCAN+rVV10 elastic constants in VASP, with no result: 2,363 s on 16 vCPUs (AMD EPYC)."]}